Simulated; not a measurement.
{"formula": "Bi2TiO5", "space_group": "Cmc2_1", "property": "Pockels effect", "method": {"name": "r²SCAN perturbation theory for χ⁽²⁾, the Raman tensors, the Born charges and the vibrations at Γ, in a clamped cell at 0 K and at low optical frequency", "program": "The DFT code, with our own scripts for combining those by Veithen, Gonze and Ghosez's formula", "known_error": "In our tests on ten bulk crystals with gaps over 1.5 eV in r²SCAN, a main entry was typically 16% from the measured one and 0.6 to 1.3 times it, but three or four times off against films of AlN and GaN, and other entries were rougher."}, "notes": ["r is in Voigt's notation, with x, y and z along a, b and c. Symmetry gives the entries that aren't listed, and all change sign in the inverted crystal.", "Each largest value is over all polarisations of the light and directions of the field. The field's sense, which isn't given, is the one that makes r positive, and its parts' signs follow that.", "A field E changes the refractive index n by −n³rE/2.", "Where a cation has a lone pair, as Pb, Bi and Sn can, r²SCAN can greatly overstate the polar distortion, as it did in PbTiO₃ and Sn₂P₂S₆.", "The tests that give the known error had no compound of Bi.", "The values leave out spin–orbit coupling.", "The remaining notes are on the crystal's structure and ground state.", "With spin–orbit coupling a gap in r²SCAN is usually too narrow, so it needn't be nearer the real one than the gap without."], "caution": "The crystal's structure or ground state is in some doubt; see the notes after the results.", "values": {"largest_r_pm_per_V": 6.47, "largest_n3r_pm_per_V": 73.9, "largest_n3r_over_the_permittivity_along_the_field_pm_per_V": 1.99, "of_the_largest_r": {"light_polarised": "at θ = 52° from z and φ = 90° from x", "field": "at θ = 62° from z and φ = 90° from x", "electrons_part_pm_per_V": 0.49, "ions_part_pm_per_V": 5.97, "clamped_permittivity_along_the_field": 37.3, "vibrations_that_give_most": [{"frequency_cm-1": 59, "part_pm_per_V": 3.54, "kinetic_energy": "88% on Bi"}, {"frequency_cm-1": 97, "part_pm_per_V": 1.24, "kinetic_energy": "57% on Bi and 37% on O"}]}, "r_pm_per_V": {"r42": 5.89, "r23": 5.08, "r13": -0.84, "r51": 0.83, "r33": -0.34}, "electrons_parts_pm_per_V": {"r42": 0.51, "r23": 0.51, "r13": 0.39, "r51": 0.39, "r33": -0.49}, "ions_parts_pm_per_V": {"r42": 5.38, "r23": 4.58, "r13": -1.23, "r51": 0.44, "r33": 0.15}, "refractive_indices_for_light_polarised": {"along a": 2.263, "along b": 2.254, "along c": 2.251}}, "structure": {"cell": {"a": 15.939, "b": 5.596, "c": 5.562}, "sites": [["Bi", "8b", 0.1693, 0.2063, 0], ["Ti", "4a", 0, 0.3087, 0.4531], ["O", "4a", 0, 0.4205, 0.7658], ["O", "8b", 0.094, 0.1467, 0.3856], ["O", "8b", 0.2458, 0.0297, 0.7122]], "relaxed_in": "r²SCAN", "starting_structure": "a calculated one from the Materials Project"}, "ground_state": {"method": "r²SCAN", "program": "dft", "energy_above_hull_meV_per_atom": 14, "magnetic_order": "none"}, "notes_on_the_results": {"notes": ["The electrons' response keeps r²SCAN's own gap, which is about 3.1 eV on its k-mesh, though a mesh can miss the band edges. The cell is clamped, as above its acoustic resonances, so the part that a piezoelectric strain adds is left out.", "The product n³r is largest for about the same light and field as r.", "The ratio of n³r to the clamped permittivity along the field is largest for about the same light and field as r.", "The remaining notes are on the crystal's structure and ground state.", "Only estimates put some other structures of this formula higher, so one may still be lower. They rest partly on a stored DFT result in the DFT code's r²SCAN+rVV10, shifted by a fit to the scale of the DFT code's r²SCAN, and partly on a structure that a learned potential relaxed, and DFT didn't.", "Without spin–orbit coupling, a wide gap in r²SCAN of an oxide of Bi is typically within about 10% of the measured edge of absorption."]}, "run_times": {"this_property": ["r²SCAN DFPT Raman tensors and χ⁽²⁾ with their ground state (16 atoms, 3×3×3 k-mesh, 5×5×5 k-mesh for the density and further k-points of its own for the field's response): 56 s on 16 vCPUs (AMD EPYC).", "r²SCAN DFPT Γ-point phonons, permittivity and Born charges with their ground state (16 atoms, 36 k-points, further k-points of its own for the field's response): 47 s on 16 vCPUs (AMD EPYC).", "Together these used 27 vCPU-minutes."]}}